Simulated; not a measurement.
{"formula": "La7Pt3", "space_group": "P6_3mc", "property": "core-level shift in X-ray photoemission", "of": {"line": "Pt 4f", "reference": "platinum, in space group 225"}, "method": {"name": "r²SCAN without spin–orbit coupling, with a core electron lifted to the Fermi level on one atom in a supercell of 40 atoms, and the valence electrons relaxed (ΔSCF). Our own script subtracts the reference crystal's result", "program": "VASP 6.6.1", "known_error": "In our tests on 43 lines of metals it missed the measured shifts by 0.3 eV on average, and Pd's and Pt's in intermetallics were about 0.6 too high."}, "notes": ["A positive shift is a higher binding energy than the reference's. The initial-state part is from the level's depth in the ground state, and the screening part is positive where the hole is screened less well than in the reference. Satellites, vibrations and surfaces are left out.", "The level's depth is from the crystal's own cell, and the screening part from two runs of the supercell with the same settings, with the hole and without. There the hole's atom is a species of its own, and the others may have softer PAW files.", "The reference was calculated at its measured structure."], "structure": {"cell": {"a": 10.347, "c": 6.618}, "sites": [["La", "2b", "1/3", "2/3", 0], ["La", "6c", 0.1265, 0.8735, 0.2189], ["La", "6c", 0.4636, 0.5364, 0.5283], ["Pt", "6c", 0.1883, 0.8117, 0.769]], "relaxed_in": "r²SCAN", "starting_structure": "a calculated one from the Materials Project"}, "values": {"binding_energy_from_the_fermi_level_eV": 71.98, "binding_energy_shift_eV": 0.91, "initial_state_part_eV": 0.23, "screening_part_eV": 0.68, "counted_from": "the Fermi level", "reference_counted_from": "the Fermi level"}, "ground_state": {"method": "r²SCAN", "program": "our DFT code", "energy_above_hull_meV_per_atom": 0, "magnetic_order": "none"}, "run_times": {"this_property": ["VASP, r²SCAN ground state with its core levels, 2 runs: 17 s (1 atom, 24×24×24 k-mesh) and 11 min (20 atoms, 200 k-points) on 16 vCPUs (AMD EPYC).", "VASP, r²SCAN ΔSCF core-level binding energy from a ground state and a core-hole run, 2 runs: 4.8 min (27 atoms, 4×4×4 k-mesh) and 21 min (40 atoms, 3×3×3 k-mesh) on 16 vCPUs (AMD EPYC).", "Together these used 9.9 vCPU-hours.", "Its runs, timed or not, include those on its reference."]}}